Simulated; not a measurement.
{"material": "amorphous SiO₂/largely crystalline HfO₂ with an oxide layer of Ta, at 3.6×10¹⁴ cations/cm²", "family": "thinner and thicker dipole layers between amorphous silica and largely crystalline hafnia", "design": {"dopant": "Ta", "codopant": null, "share": 50, "cations": 4}, "added_cations_1e14_per_cm2": {"Ta": 3.63}, "method": "Learned potentials made this structure. NEP89 quenched the two films, and PET-MAD relaxed them, and then, with every mass set to 25 u, melted the middle of the stack at 5000 K, held it at 3200 K for 4.5 ps, cooled it to 1400 K in 9 ps and then to 100 K, and relaxed it. r²SCAN at 500 eV (PAW, Γ point, dipole correction) then relaxed it for up to 12 steps, towards 0.12 eV/Å. Atoms tagged 0 stayed where the potentials put them, and those tagged 2 moved as one body. The undoped stacks' and crystalline oxides' values were calculated beforehand in the DFT code, with the same PAW files. A threshold shift is the vacuum step of a blank, which is the same stack with a layer of HfO₂, less this stack's. The blank's layer has as many cations as this one. What HSE06 adds to the blank is taken from a blank with eight. No cell was tested for whether bonds still join the silica to the hafnia.", "check_against_measurements": "At this dose the method failed its check. With La, Al and Y, mean shifts from the blank were 0.165 V off, where predicting no shift gives 0.166, though the three came out in the measured order. From the stack with no layer, which wasn't the check's zero, they were 0.05 V off. The measured values were interpolated or scaled from other doses, and the other elements and quantities are unchecked at this one. Measured with Ta alone, in other stacks: about +0.1 V from a cap of unknown dose (Sato et al., VLSI Symposium 2008).", "limits": "There is no silicon channel, gate metal or fixed charge, and the layer was put at the interface by hand. The potentials have no explicit long-range electrostatics. PET-MAD's energies favour large dipoles more than r²SCAN's do, so it probably exaggerates differences between layers. The slab's free faces can set its gap. The melt's height is fixed by an assumed volume for each oxide, which the added thickness mostly repeats.", "note": "This is one small glass. Its step scatters from glass to glass by 0.6 to 1.2 V, depending on the layer, so only the mean of many is a prediction. A state's shares are as the DFT code divides it among the atoms, and another division would give other shares.", "zero_of_the_shifts": "The blank only adds HfO₂ to HfO₂, which should shift nothing, yet its vacuum step lies 0.21 ± 0.05 V from that of the stack with no layer, for an unknown cause. So the zero of these shifts is unsure by about that much, and those from the blank were mostly more negative than the measured ones.", "threshold_shift_of_all_cells_V": {"mean": -0.264, "standard_error": 0.068, "cells": 128, "mean_from_the_stack_with_no_layer": -0.051}, "r2SCAN": {"vacuum_step_hafnia_less_silica_eV": -1.552, "slab_gap_eV": 4.193, "highest_filled_state_shares": {"O": 0.94, "Si": 0.0, "Hf": 0.05, "Ta": 0.01}, "lowest_empty_state_shares": {"O": 0.42, "Si": 0.01, "Hf": 0.25, "Ta": 0.33}, "threshold_shift_V": -0.109, "largest_force_left_eV_per_angstrom": 0.069, "dopants": {"Ta": {"effective_coordination_number": 4.82, "oxygen_bond_angstrom": 1.927, "share_of_its_oxygens_on_Si": 0.32, "share_of_its_oxygens_on_Hf": 0.74}}, "Si_O_Si_bridges": 44, "oxygens_on_one_Si": 9, "O_O_bonds": 0}, "structure_from_the_learned_potentials": {"cell_angstrom": [10.5, 10.5, 28.0], "elements": "O Si O O O O Si O O O Si O O O Si O O Si O Si O Si O O O Si O Si Si O Si Si O O O O Si O O O O O Si O O O O O Si Si Si Si O O O O O O O O Si O O Si Si Si O O Si O Si O O Hf O Hf Hf Hf Hf O Hf O Hf Hf O O Hf O Hf O Hf O Hf O O Hf O O O Hf O Hf O O O O O O O O O O Hf O O O O O O O O O O O Hf Hf Hf O Hf O O Hf O O O O Hf O Hf O Hf O O O O Ta O O Ta O Ta O O Ta O O O O", "tags": "01010000100110100100010101110100001000111101111011010101101111101001001111221122122112121211222211111221222112212122211112221221111212111222212111111111111111", "positions_angstrom": [[2.121, 7.28, 5.162], [6.455, 8.261, 9.865], [10.264, 1.556, 7.897], [6.81, 3.777, 16.834], [2.691, 8.242, 7.651], [8.355, 8.876, 6.716], [4.831, 10.38, 6.045], [0.05, 10.174, 5.936], [3.379, 1.056, 12.511], [6.27, 8.581, 8.284], [0.687, 0.964, 6.673], [9.853, 8.975, 10.844], [1.112, 2.613, 10.053], [10.127, 7.461, 5.533], [9.148, 7.519, 10.871], [0.096, 8.623, 7.948], [5.405, 4.219, 6.311], [5.819, 5.435, 10.074], [1.073, 3.748, 7.501], [0.381, 2.865, 8.656], [3.674, 9.359, 5.467], [8.568, 0.277, 14.141], [3.021, 3.514, 5.638], [6.224, 9.399, 11.018], [0.8, 4.905, 5.178], [3.429, 5.087, 11.922], [7.83, 4.504, 19.124], [2.827, 0.225, 11.222], [0.868, 6.426, 5.745], [4.727, 4.654, 11.012], [1.425, 3.586, 5.926], [3.498, 0.993, 8.268], [4.831, 1.484, 5.571], [4.603, 10.494, 7.638], [5.664, 6.996, 10.484], [6.742, 6.724, 6.554], [9.913, 8.779, 6.486], [4.023, 2.496, 7.87], [3.322, 0.919, 9.855], [9.79, 3.944, 11.516], [7.538, 0.09, 12.882], [7.363, 4.84, 10.269], [6.857, 8.356, 6.798], [3.309, 6.702, 11.881], [1.24, 8.236, 12.33], [9.524, 3.781, 8.999], [9.744, 6.143, 10.252], [1.055, 6.288, 7.364], [2.39, 7.844, 11.242], [9.017, 4.676, 10.239], [1.317, 7.613, 8.254], [6.406, 9.458, 12.634], [0.813, 2.128, 5.523], [7.969, 7.788, 9.843], [2.126, 0.716, 7.416], [1.362, 0.669, 15.05], [1.214, 0.189, 11.394], [6.137, 9.443, 5.802], [5.061, 9.967, 13.447], [1.673, 7.429, 9.832], [0.282, 9.533, 12.036], [8.304, 9.355, 15.023], [9.377, 1.765, 14.15], [5.452, 5.758, 6.925], [4.458, 0.979, 13.713], [3.242, 7.932, 6.133], [4.287, 6.706, 6.318], [3.313, 9.178, 11.096], [4.372, 2.923, 6.327], [5.309, 5.519, 8.531], [0.847, 3.444, 11.438], [8.795, 7.22, 12.433], [1.115, 2.517, 12.73], [0.652, 5.924, 17.716], [2.591, 3.394, 20.817], [4.342, 4.808, 21.303], [7.849, 5.586, 17.164], [8.382, 0.554, 17.348], [4.341, 10.056, 21.317], [6.096, 5.92, 21.023], [5.711, 8.382, 18.599], [9.59, 3.391, 20.821], [0.841, 4.806, 21.303], [2.45, 8.468, 18.714], [3.529, 4.609, 13.456], [2.591, 0.668, 21.021], [9.769, 8.601, 18.735], [4.34, 8.682, 22.788], [1.235, 9.123, 15.649], [7.837, 3.433, 22.776], [4.748, 8.286, 14.978], [6.673, 6.834, 18.022], [9.592, 2.14, 22.405], [2.59, 8.642, 20.833], [4.338, 3.436, 22.774], [0.842, 10.054, 21.317], [4.215, 9.98, 19.08], [9.844, 1.862, 17.294], [0.868, 7.134, 19.277], [9.472, 3.236, 18.675], [10.426, 7.659, 14.869], [7.843, 4.806, 21.306], [0.841, 6.24, 22.834], [7.904, 9.604, 18.9], [4.342, 0.997, 22.833], [6.088, 3.396, 20.819], [6.089, 8.644, 20.833], [7.863, 1.909, 18.882], [9.347, 6.973, 17.649], [0.842, 0.996, 22.835], [0.844, 3.435, 22.774], [9.98, 9.957, 13.368], [2.592, 7.387, 22.412], [2.511, 2.006, 17.42], [7.847, 6.24, 22.837], [9.591, 0.663, 21.026], [6.093, 0.669, 21.023], [2.904, 8.782, 14.657], [1.454, 3.837, 15.116], [5.296, 9.074, 16.7], [2.452, 5.002, 17.192], [9.593, 5.918, 21.019], [9.589, 8.64, 20.832], [4.341, 6.241, 22.832], [6.112, 3.047, 18.743], [7.84, 10.054, 21.319], [6.092, 2.144, 22.404], [9.914, 9.718, 17.042], [2.847, 3.542, 18.693], [4.535, 4.505, 19.143], [4.247, 0.981, 15.359], [2.592, 2.145, 22.402], [2.57, 9.868, 17.152], [2.59, 5.92, 21.018], [5.564, 2.143, 13.613], [0.852, 4.286, 19.136], [6.034, 2.341, 15.559], [7.842, 0.995, 22.838], [9.593, 7.386, 22.412], [0.842, 8.682, 22.788], [6.093, 7.389, 22.414], [1.589, 7.597, 16.953], [7.837, 8.68, 22.79], [4.4, 3.571, 15.958], [4.213, 6.419, 15.386], [8.676, 7.646, 14.293], [0.856, 9.763, 19.281], [7.61, 1.033, 15.467], [0.654, 2.234, 14.514], [7.87, 6.294, 15.257], [3.236, 4.796, 15.37], [9.676, 4.559, 17.162], [4.085, 7.376, 18.828], [3.889, 0.735, 17.516], [6.498, 8.096, 13.547], [5.848, 1.352, 17.334], [4.294, 2.04, 19.024], [1.991, 4.577, 11.365]]}, "structure_after_r2SCAN": {"cell_angstrom": [10.5, 10.5, 28.0], "elements": "O Si O O O O Si O O O Si O O O Si O O Si O Si O Si O O O Si O Si Si O Si Si O O O O Si O O O O O Si O O O O O Si Si Si Si O O O O O O O O Si O O Si Si Si O O Si O Si O O Hf O Hf Hf Hf Hf O Hf O Hf Hf O O Hf O Hf O Hf O Hf O O Hf O O O Hf O Hf O O O O O O O O O O Hf O O O O O O O O O O O Hf Hf Hf O Hf O O Hf O O O O Hf O Hf O Hf O O O O Ta O O Ta O Ta O O Ta O O O O", "tags": "01010000100110100100010101110100001000111101111011010101101111101001001111221122122112121211222211111221222112212122211112221221111212111222212111111111111111", "positions_angstrom": [[2.121, 7.28, 5.162], [6.49, 8.268, 9.834], [10.264, 1.556, 7.897], [7.11, 3.86, 16.528], [2.691, 8.242, 7.651], [8.355, 8.876, 6.716], [4.831, 10.38, 6.045], [0.05, 10.174, 5.936], [3.428, 1.079, 12.458], [6.27, 8.581, 8.284], [0.687, 0.964, 6.673], [10.047, 8.925, 10.609], [1.076, 2.628, 10.082], [10.127, 7.461, 5.533], [9.274, 7.507, 10.712], [0.096, 8.623, 7.948], [5.405, 4.219, 6.311], [5.878, 5.444, 10.048], [1.073, 3.748, 7.501], [0.381, 2.865, 8.656], [3.674, 9.359, 5.467], [8.716, 0.35, 13.882], [3.021, 3.514, 5.638], [6.241, 9.498, 10.86], [0.8, 4.905, 5.178], [3.49, 5.072, 11.822], [8.257, 4.435, 18.803], [2.871, 0.236, 11.193], [0.868, 6.426, 5.745], [4.798, 4.635, 10.951], [1.425, 3.586, 5.926], [3.498, 0.993, 8.268], [4.831, 1.484, 5.571], [4.603, 10.494, 7.638], [5.738, 7.003, 10.49], [6.742, 6.724, 6.554], [9.913, 8.779, 6.486], [4.023, 2.496, 7.87], [3.348, 0.955, 9.846], [9.843, 4.07, 11.484], [7.675, 0.217, 12.634], [7.419, 4.878, 10.234], [6.857, 8.356, 6.798], [3.412, 6.698, 11.839], [1.348, 8.255, 12.276], [9.498, 3.736, 8.961], [9.796, 6.15, 10.009], [1.055, 6.288, 7.364], [2.494, 7.837, 11.195], [9.065, 4.69, 10.172], [1.317, 7.613, 8.254], [6.548, 9.595, 12.435], [0.813, 2.128, 5.523], [8.01, 7.839, 9.827], [2.126, 0.716, 7.416], [1.592, 0.658, 14.797], [1.262, 0.227, 11.379], [6.137, 9.443, 5.802], [5.24, 10.063, 13.29], [1.744, 7.404, 9.812], [0.367, 9.488, 11.865], [8.487, 9.535, 14.974], [9.681, 1.66, 13.818], [5.452, 5.758, 6.925], [4.581, 1.044, 13.565], [3.242, 7.932, 6.133], [4.287, 6.706, 6.318], [3.379, 9.196, 11.037], [4.372, 2.923, 6.327], [5.309, 5.519, 8.531], [0.889, 3.501, 11.477], [9.052, 7.204, 12.293], [1.184, 2.776, 12.863], [0.985, 5.95, 17.444], [2.988, 3.378, 20.493], [4.738, 4.792, 20.979], [8.187, 5.633, 16.884], [8.702, 0.491, 16.878], [4.738, 10.039, 20.993], [6.493, 5.904, 20.699], [6.106, 8.392, 18.29], [9.987, 3.374, 20.497], [1.238, 4.79, 20.979], [2.838, 8.438, 18.412], [3.668, 4.548, 13.334], [2.988, 0.652, 20.697], [10.144, 8.635, 18.425], [4.737, 8.665, 22.464], [1.586, 9.143, 15.386], [8.234, 3.417, 22.452], [5.062, 8.232, 14.7], [7.1, 6.811, 17.915], [9.989, 2.123, 22.081], [2.987, 8.626, 20.509], [4.735, 3.42, 22.45], [1.239, 10.038, 20.993], [4.605, 9.988, 18.775], [10.168, 1.993, 16.534], [1.236, 7.126, 19.005], [9.866, 3.22, 18.281], [10.648, 7.73, 14.719], [8.24, 4.79, 20.983], [1.238, 6.224, 22.51], [8.261, 9.608, 18.514], [4.739, 0.981, 22.51], [6.485, 3.38, 20.495], [6.486, 8.627, 20.51], [8.343, 1.864, 18.394], [9.694, 7.008, 17.372], [1.239, 0.98, 22.511], [1.241, 3.418, 22.45], [9.923, 9.765, 13.14], [2.989, 7.371, 22.088], [2.71, 1.958, 17.302], [8.244, 6.224, 22.513], [9.988, 0.647, 20.702], [6.49, 0.652, 20.699], [3.218, 8.75, 14.389], [1.749, 3.85, 15.166], [5.708, 9.005, 16.374], [2.853, 5.165, 17.059], [9.99, 5.902, 20.695], [9.986, 8.623, 20.508], [4.738, 6.225, 22.508], [6.48, 3.05, 18.43], [8.237, 10.037, 20.995], [6.489, 2.128, 22.08], [10.322, 9.803, 16.772], [3.234, 3.579, 18.39], [4.965, 4.501, 18.832], [4.445, 1.042, 15.207], [2.989, 2.128, 22.079], [2.95, 9.848, 16.862], [2.987, 5.904, 20.694], [5.642, 2.245, 13.41], [1.2, 4.258, 18.808], [6.245, 2.444, 15.308], [8.239, 0.979, 22.514], [9.99, 7.37, 22.088], [1.239, 8.665, 22.464], [6.49, 7.373, 22.09], [1.904, 7.617, 16.682], [8.234, 8.664, 22.466], [4.602, 3.551, 15.972], [4.562, 6.374, 15.13], [8.933, 7.82, 14.102], [1.257, 9.768, 18.963], [7.805, 1.217, 15.116], [0.748, 2.252, 14.71], [8.088, 6.468, 15.044], [3.503, 4.787, 15.231], [10.001, 4.595, 16.84], [4.483, 7.384, 18.514], [4.186, 0.777, 17.273], [6.773, 8.232, 13.312], [6.162, 1.378, 17.049], [4.66, 2.068, 18.747], [2.051, 4.623, 11.251]]}, "run_times": ["melt and quench of 2 cells with the learned potential PET-MAD, 64 runs (158 atoms): 1,997 to 5,531 s each on 4 vCPUs (AMD EPYC, Intel Xeon).", "r²SCAN relaxation, 128 runs (158 atoms): 118 to 1,079 s each on 16 vCPUs (AMD EPYC, Intel Xeon).", "HSE06 single point, 4 runs (158 atoms): 459 to 984 s each on 16 vCPUs (AMD EPYC, Intel Xeon)."]}